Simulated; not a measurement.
{"formula": "ZnPd(NH3)4(C2O4)2·4H2O", "space_group": "I222", "property": "effective masses", "method": {"name": "r²SCAN+rVV10 without spin–orbit coupling or phonons, as the bare bands' conductivity masses, averaged over each edge's carriers at 300 K", "program": "The DFT code and BoltzTraP2 26.3.1"}, "notes": ["A carrier's mass is the harmonic mean over directions.", "The distance to the next band is the least at one k-point, among the states within 0.1 eV of the edge.", "Values are capped at 50 mₑ. A heavier mass is only rough, and the interpolation's noise can make it far too light.", "Coordinates of k are in the reciprocal axes of the conventional cell.", "The remaining notes are on the crystal's structure and ground state.", "In a crystal of molecules, the gap in r²SCAN+rVV10 was typically 35 to 45% narrower than by G₀W₀ in our tests."], "caution": "Some of these results are doubtful; see the notes after them.", "structure": {"cell": {"a": 7.094, "b": 7.118, "c": 15.013}, "sites": [["N", "8k", 0.0027, 0.2068, 0.5952], ["H", "8k", 0.0016, 0.3617, 0.9456], ["H", "8k", 0.0175, 0.1481, 0.6569], ["H", "8k", 0.1171, 0.2867, 0.4046], ["H", "8k", 0.1103, 0.5048, 0.8124], ["H", "8k", 0.1133, 0.2975, 0.5873], ["Zn", "2a", 0, 0, 0], ["Pd", "2c", 0, 0, 0.5], ["C", "8k", 0.1101, 0.0052, 0.8191], ["O", "4g", 0, 0.2852, 0], ["O", "4j", 0, 0.5, 0.148], ["O", "8k", 0.1877, 0.0145, 0.7453], ["O", "8k", 0.1909, 0.0037, 0.8945]], "relaxed_in": "r²SCAN+rVV10", "starting_structure": "a calculated one from the Materials Project"}, "values": {"electron_mass_mₑ": 11, "electron_masses_by_direction_mₑ": {"along a": 8.3, "along c": 9.8, "along b": 21}, "electron_density_of_states_mass_mₑ": 11, "effective_density_of_conduction_states_at_300_K_per_cm3": 9.2e+20, "conduction_bottom_at": "Γ", "distance_to_the_next_conduction_band_eV": 0.0, "hole_mass_mₑ": 14, "hole_masses_by_direction_mₑ": {"along a": 4.9, "along b": "over 50", "along c": "over 50"}, "hole_density_of_states_mass_mₑ": 14, "effective_density_of_valence_states_at_300_K_per_cm3": 1.3e+21, "valence_top_at": "zone-boundary point k = (0.5, 0.5, 0.5)", "distance_to_the_next_valence_band_eV": 0.17}, "ground_state": {"method": "r²SCAN+rVV10", "program": "dft", "energy_above_hull_meV_per_atom": 57, "magnetic_order": "none"}, "notes_on_the_results": {"notes": ["Holes, whose edge lies at the zone-boundary point k = (0.5, 0.5, 0.5): 4.86 mₑ along a, 210 along b and 2600 along c, with a harmonic mean of 14.2. Their density-of-states mass, with all bands and valleys, is 14.0 mₑ. At the edge's own wavevector, the next band lies 0.33 eV lower. Among the states within 0.1 eV of the edge, that vertical distance falls to about 0.17 eV.", "HSE06 puts the conduction bottom at zone-boundary point k = (0, 0.5, 0.5), so the electrons' masses may differ from these."], "on_the_method": {"known_error": "We have no test on crystals of molecules or on bands as narrow as its electrons' and holes', whose masses depend strongly on the functional, and whose real carriers often hop as small polarons."}}, "run_times": {"this_property": ["r²SCAN+rVV10 single point with band energies, 6 runs (42 atoms, 32 k-points): from 10 s (bands at 1 k-point) to 1.7 min (bands at 320 k-points) on 16 vCPUs (Intel Xeon), summing to 5.4 min.", "BoltzTraP2, band interpolation and Boltzmann transport (42 atoms, 7 bands, 185 irreducible k-points): 5 s on 4 vCPUs (Intel Xeon).", "Together these used 87 vCPU-minutes."]}}